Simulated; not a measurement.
{"title": "Selective deposition: the packing of a layer of EtOH [ethanol] on bare TiN(100)", "series": [{"series": "Selective deposition: a layer of EtOH [ethanol] on each surface", "what_changes": "the surface"}, {"series": "Selective deposition: a layer of each inhibitor on bare TiN(100)", "what_changes": "the inhibitor"}], "layer": "a layer of C₂H₅O from EtOH, held by O–Ti bonds", "equation": "EtOH → C₂H₅O* + ½ H₂", "notation": "A star marks what is bound to the surface.", "method": {"slab": "The slab was cut from the bulk crystal, with 4 atomic layers. The lowest 2 are held at the bulk's places. Its pattern was then repeated in a wider cell. For this record DFT relaxed all but the 80 held atoms of the slab's 160 (Ti₈₀N₈₀), in a periodic cell of 13.36 by 13.36 Å at 90° (1.78 nm²) that is 25 Å high.", "dft": "Plane-wave PAW DFT, with a cutoff of 540 eV (around which the plane waves fade out), a 2×2 mesh of k-points shifted from Γ by 0.5 and 0.5 of a step, Gaussian smearing of 0.2 eV and a dipole correction. Each gas is one molecule in a box, at the same cutoff. Structures were converged on r²SCAN+rVV10's own forces, nearly always to 0.04 eV/Å, and to 0.1 unless a doubt says otherwise, by our optimiser, in which a learned potential only chooses the next point. Each energy is then a single point with a search for lower electronic states, magnetic ones included. The values in optB88-vdW, rev-vdW-DF2 and RPBE are such single points on r²SCAN+rVV10's structures, and not those methods' own minima or saddles. RPBE has no dispersion term, so can put a state that dispersion binds, as it does a large adsorbed molecule, far too high.", "form": "Its form is the product of a first reaction on the clean face: scission of its O–H bond at the face's N. Our rule on r²SCAN+rVV10's rates picked it as the likeliest to last, of the forms that were calculated. The hydrogen that it leaves on the face is taken to go as H₂, with no barrier calculated. The fragment may well go on to lose more, which this layer leaves out.", "search": "Molecules were added one at a time, from 1269 starts in all, which the potential PET-MAD (PET-MAD-S 1.6, learned from r²SCAN without spin), with D3(BJ) added, relaxed and ranked. The molecules could change their sites, and evenly spaced starts were tried too. The best were also annealed from 450 K with a second learned potential. At each listed coverage DFT took a few steps from the best few of each search, and relaxed the lowest. A lower packing may exist.", "lower_forms": "In r²SCAN+rVV10, the search for a molecule's loss from this layer found the cell with 12 molecules 0.16 eV lower. DFT relaxed each such form, in which molecules or protons have moved. The energies below are the lowest forms', but the structures, their other properties and the run times are the first search's."}, "known_errors": ["This method's transition states missed our check against measurements: r²SCAN+rVV10 put 18 of 19, mostly of small molecules on silicon and metals, lower against the gas than experiments do, and was off by 0.38 eV on average (76% of their mean size, or 3.7 decades in a rate at 250 °C), and rev-vdW-DF2 by 0.30 eV (59%). A second check judged r²SCAN+rVV10's mean errors by pass marks that we fixed beforehand. Its measurements are mostly of small molecules, and its desorptions mostly of weakly bound ones, near 200 K. The 55 free-energy barriers to desorption from metals were 22% off, mostly too high, which passes, but is no better than guessing one value for all (rev-vdW-DF2 was 30% off, mostly too low, and misses). Without Au and Ag r²SCAN+rVV10's error is 32%, which would miss. The 31 on bare oxides and graphite were 18% off, which passes (rev-vdW-DF2 was 29% off, and misses). The 20 prefactors of desorption were 1.5 decades off, mostly too high, which only just passes, but is no better than guessing one value for all. The 16 free-energy barriers to a first reaction on metals were 26% off, mostly too low, which misses (rev-vdW-DF2 was 26% off, mostly too low, and misses). The 14 free-energy barriers to a layer's decomposition on metals were 51% off, mostly too high, which misses, and is no better than guessing one value for all (rev-vdW-DF2 was 50% off, and misses). The worst was four times too high, in a perfect layer that left its fragments no free site, and 3 more layers gave no value. The 10 chances that a precursor reacts at a collision were 4.2 decades off, too high in 8, which misses, and is no better than guessing one value for all (rev-vdW-DF2 was 4.0 decades off, too high in 8, and misses). About half of those references are our estimates from the dose that saturates a face, whereas the calculation is for its best site. The 12 chances that H₂ or CH₄ reacts at a collision with a metal were 1.6 decades off, too high in 12, which passes (rev-vdW-DF2 was 1.0 decades off, too high in 10, and passes). The 43 full layers' densities were 27% off, which misses. On metals the outcome was right for 42 of 43 molecules that react on heating, and 18 of 27 that leave whole, which misses. Another 5 of its slowest cases hadn't ended. No rate was checked for a precursor of Mo, Ru or Hf, on a native oxide, or for any precursor on a layer.", "Of 30 random early layers that were searched again, twice as hard and from another seed, 28 (nine on conductors) were compared in r²SCAN+rVV10, as the other two had since been given another form. The full layer's count changed in 10 (36%), by one molecule in seven and by two in three, so its density is rough. At the same coverage the mean energy of adding moved by 0.05 eV on average (4% of its mean size), either way. The first molecule's moved by over 0.1 eV in five, and by 0.69 eV (32%) at most.", "Every molecule takes one form, that of the first on the clean face, and counts only if it lies about as close to the face as that. Later reactions, such as further bonds to the face or cross-links, are left out, as are the barriers to adding each molecule. The cell holds a whole number of molecules, so the density comes in steps of 0.56 per nm². A real layer has disorder and gaps that so small a cell can't show.", "Energies are electronic ones, extrapolated to no smearing, with no zero-point, thermal or entropy terms and no spin–orbit coupling. They hold for this slab and coverage, and the slab's size wasn't varied for this case.", "These are calculated steps on ideal slabs, and no forecast of whether or where a film grows, even where the methods agree. A rule that we built on such steps called 22 of 50 published cases of selective deposition rightly (44%), where always saying “no selectivity” gets 25."], "coverages": {"about": "An energy of adding is the equation's, for each molecule that was added since the row before, and is negative where that is favourable. Heights are those of each molecule's top atom above the clean face's four highest heavy atoms. The hidden share and the widest opening (a circle's diameter) are of the molecules' van der Waals spheres, seen from straight above. The spacing is the mean distance to the nearest molecule's foot. Charges are Bader's, for each molecule's largest fragment. All but the energies are r²SCAN+rVV10's.", "in_order": [{"molecules": 0, "per_nm2": 0.0, "dipole_e_Å": -0.25, "work_function_eV": 2.81}, {"molecules": 1, "per_nm2": 0.6, "energy_of_adding_eV": {"r²SCAN+rVV10": -1.43, "rev-vdW-DF2": -1.22, "optB88-vdW": -1.38, "RPBE": -0.57}, "bonds_to_the_face": {"O–Ti": {"for_each_molecule": 1.0, "mean_Å": 1.84}}, "heights_Å": [4.0], "spacing_Å": 13.4, "hidden_share": 0.11, "widest_opening_Å": 13.2, "charge_e": -0.61, "dipole_e_Å": -0.29, "work_function_eV": 2.85}, {"molecules": 2, "per_nm2": 1.1, "bonds_to_the_face": {"O–Ti": {"for_each_molecule": 1.0, "mean_Å": 1.83}}, "heights_Å": [4.0, 4.0], "spacing_Å": 4.2, "hidden_share": 0.21, "widest_opening_Å": 9.9, "charge_e": -0.59, "dipole_e_Å": -0.29, "work_function_eV": 2.84}, {"molecules": 4, "per_nm2": 2.2, "bonds_to_the_face": {"O–Ti": {"for_each_molecule": 1.0, "mean_Å": 1.83}}, "heights_Å": [4.0, 4.0, 4.0, 4.8], "spacing_Å": 4.2, "hidden_share": 0.4, "widest_opening_Å": 8.6, "charge_e": -0.58, "dipole_e_Å": -0.39, "work_function_eV": 2.92}, {"molecules": 5, "per_nm2": 2.8, "bonds_to_the_face": {"O–Ti": {"for_each_molecule": 1.0, "mean_Å": 1.83}}, "heights_Å": [4.0, 4.0, 4.0, 4.9, 5.0], "spacing_Å": 4.2, "hidden_share": 0.48, "widest_opening_Å": 7.4, "charge_e": -0.58, "dipole_e_Å": -0.47, "work_function_eV": 2.99}, {"molecules": 7, "per_nm2": 3.9, "bonds_to_the_face": {"O–Ti": {"for_each_molecule": 1.0, "mean_Å": 1.83}}, "heights_Å": [4.0, 4.0, 4.0, 4.0, 4.0, 4.6, 4.9], "spacing_Å": 4.2, "hidden_share": 0.7, "widest_opening_Å": 4.9, "charge_e": -0.57, "dipole_e_Å": -0.46, "work_function_eV": 2.97}, {"molecules": 8, "per_nm2": 4.5, "bonds_to_the_face": {"O–Ti": {"for_each_molecule": 1.0, "mean_Å": 1.83}}, "heights_Å": [4.0, 4.0, 4.0, 4.1, 4.2, 4.6, 4.7, 4.9], "spacing_Å": 4.1, "hidden_share": 0.79, "widest_opening_Å": 4.2, "charge_e": -0.57, "dipole_e_Å": -0.53, "work_function_eV": 3.02}, {"molecules": 10, "per_nm2": 5.6, "bonds_to_the_face": {"O–Ti": {"for_each_molecule": 1.0, "mean_Å": 1.82}}, "heights_Å": [4.0, 4.0, 4.0, 4.6, 4.7, 4.8, 4.9, 4.9, 5.0, 5.0], "spacing_Å": 4.2, "hidden_share": 0.92, "widest_opening_Å": 1.3, "charge_e": -0.56, "dipole_e_Å": -0.71, "work_function_eV": 3.18}, {"molecules": 11, "per_nm2": 6.2, "bonds_to_the_face": {"O–Ti": {"for_each_molecule": 1.0, "mean_Å": 1.82}}, "heights_Å": [4.6, 4.6, 4.7, 4.7, 4.7, 4.7, 4.9, 4.9, 5.0, 5.1, 5.2], "spacing_Å": 3.7, "hidden_share": 0.96, "widest_opening_Å": 0.9, "charge_e": -0.55, "dipole_e_Å": -0.8, "work_function_eV": 3.27}, {"molecules": 12, "per_nm2": 6.7, "is": "the full layer", "energy_of_adding": "In r²SCAN+rVV10 it's -1.38 eV between the first search's packings, and -1.54 between the lowest forms found. What lowered one of the two cells may lower the other too, so it probably lies between those.", "bonds_to_the_face": {"O–Ti": {"for_each_molecule": 1.0, "mean_Å": 1.82}}, "heights_Å": [4.1, 4.8, 4.8, 4.8, 4.8, 4.9, 4.9, 5.0, 5.1, 5.1, 5.1, 5.1], "spacing_Å": 3.1, "hidden_share": 0.98, "widest_opening_Å": 0.5, "charge_e": -0.54, "dipole_e_Å": -0.81, "work_function_eV": 3.3}, {"molecules": 13, "per_nm2": 7.3, "is": "one more than the full layer", "energy_of_adding": "In r²SCAN+rVV10 it's -0.34 eV between the first search's packings, and -0.18 between the lowest forms found. What lowered one of the two cells may lower the other too, so it probably lies between those.", "bonds_to_the_face": {"O–Ti": {"for_each_molecule": 1.0, "mean_Å": 1.81}}, "heights_Å": [4.0, 4.7, 4.8, 4.8, 4.9, 5.0, 5.0, 5.1, 5.1, 5.1, 5.2, 5.3, 5.3], "spacing_Å": 3.1, "hidden_share": 0.98, "widest_opening_Å": 0.7, "charge_e": -0.54, "dipole_e_Å": -0.76, "work_function_eV": 3.24}]}, "full_layer": {"criterion": "By our own criterion the layer is full once further molecules would each gain over 0.9 eV less than the first, on average. That is, roughly and within bounds of our own, how much more weakly a molecule could bind and still be taken up and stay at 200 °C.", "molecules": 12, "per_nm2": 6.7, "count_by_each_method_among_the_listed_coverages": {"r²SCAN+rVV10": 12, "rev-vdW-DF2": 12, "optB88-vdW": 12, "RPBE": 12}}, "values": [{"quantity": "the energy of adding the first molecule", "eV": {"r²SCAN+rVV10": -1.43, "rev-vdW-DF2": -1.22, "optB88-vdW": -1.38, "RPBE": -0.57}, "agreement": "The slab's 3 methods with dispersion agree on the sign, and span 0.21 eV, or 15% of r²SCAN+rVV10's value. RPBE, without dispersion, has the same sign as r²SCAN+rVV10."}, {"quantity": "the mean energy of adding a molecule, up to the full layer", "eV": {"r²SCAN+rVV10": -1.52, "rev-vdW-DF2": -1.31, "optB88-vdW": -1.52, "RPBE": -0.45}, "agreement": "The slab's 3 methods with dispersion agree on the sign, and span 0.21 eV, or 14% of r²SCAN+rVV10's value. RPBE, without dispersion, has the same sign as r²SCAN+rVV10."}], "notes": ["On a 3×3 mesh of k-points, r²SCAN+rVV10 moves the first molecule's energy by -0.03 eV (2%).", "On a 3×3 mesh of k-points, r²SCAN+rVV10 moves the full layer's mean energy by -0.02 eV (1%).", "rev-vdW-DF2's values are less sure, since the program warned of the cell with 13 molecules (density in vacuum).", "RPBE's values are less sure, since the program warned of the cell with 5 molecules and the cell with 13 molecules (density in vacuum)."], "structure": {"about": "The full layer as r²SCAN+rVV10 relaxed it, in Å, without the hydrogens on carbon. The vacuum lies along +z.", "cell_in_the_plane": [[13.36, 0.0], [0.0, 13.36]], "molecules": ["C 10.76 13.17 16.58; C 10.24 13.28 15.16; O 10.70 12.22 14.36", "C 13.70 4.06 15.49; C 12.52 3.11 15.63; O 12.09 2.65 14.39", "C 10.87 6.43 16.57; C 10.22 6.48 15.20; O 10.73 5.49 14.35", "C 2.24 7.60 16.74; C 1.82 7.26 15.32; O 2.56 8.00 14.39", "C 3.84 11.05 16.61; C 4.45 10.91 15.23; O 3.95 11.87 14.35", "C 1.93 0.92 16.69; C 1.67 0.56 15.24; O 2.51 1.30 14.38", "C 4.08 4.21 16.57; C 4.63 4.20 15.15; O 4.01 5.17 14.36", "C 6.42 7.23 16.73; C 6.02 7.61 15.32; O 6.67 6.80 14.37", "C 9.23 9.67 16.17; C 8.14 10.65 15.77; O 7.95 10.63 14.39", "C 6.44 0.47 16.76; C 5.99 0.86 15.36; O 6.65 0.09 14.39", "C 8.23 3.63 16.76; C 8.70 3.18 15.38; O 8.05 3.90 14.37", "C 12.91 9.94 16.66; C 13.13 10.18 15.18; O 12.23 9.44 14.39"], "atoms_of_the_face_that_they_are_bonded_to": "Ti 2.66 1.34 12.56; Ti 12.03 9.35 12.57; Ti 3.99 12.03 12.53; Ti 6.69 -0.01 12.58; Ti 2.67 8.02 12.57; Ti 8.00 10.67 12.62; Ti 10.70 12.02 12.54; Ti 12.03 2.66 12.59; Ti 3.99 5.35 12.54; Ti 6.70 6.68 12.57; Ti 8.01 4.01 12.57; Ti 10.71 5.33 12.53"}, "run_times": ["search for a layer's packing with the learned potential PET-MAD and D3(BJ), 15 runs (168 to 280 atoms): 473 to 1,524 s each on 32 vCPUs (AMD EPYC, Intel Xeon).", "r²SCAN+rVV10 relaxation, with the learned potential PET-MAD choosing the steps, 3 runs (160 to 248 atoms): 131 to 556 s each on 16 vCPUs (AMD EPYC).", "r²SCAN+rVV10 single point, with a search for lower electronic states, 14 runs (160 to 272 atoms): 859 to 1,416 s each on 16 vCPUs (AMD EPYC, Intel Xeon).", "anneals by molecular dynamics, and relaxations with a learned potential, and not DFT, 11 runs (168 to 272 atoms): 121 to 208 s each on one shared H100.", "r²SCAN+rVV10 start of a relaxation, with the learned potential PET-MAD choosing the steps, 55 runs (168 to 272 atoms): 147 to 814 s each on 16 vCPUs (AMD EPYC, Intel Xeon).", "r²SCAN+rVV10 relaxation of a molecule in the DFT code, with the learned potential PET-MAD choosing the steps, 2 runs (2 to 9 atoms): 11 to 31 s each on 8 vCPUs (AMD EPYC).", "r²SCAN+rVV10 single point of a molecule in the DFT code, with a search for lower electronic states, 2 runs (2 to 9 atoms): 17 to 20 s each on 8 vCPUs (AMD EPYC).", "search for a layer's weakest molecule with the learned potential PET-MAD and D3(BJ) (256 atoms): 137 s on 16 vCPUs (Intel Xeon).", "rev-vdW-DF2 single point, with a search for lower electronic states, 12 runs (160 to 264 atoms): 341 to 2,620 s each on 16 vCPUs (AMD EPYC, Intel Xeon).", "optB88-vdW single point, with a search for lower electronic states, 12 runs (160 to 264 atoms): 294 to 1,021 s each on 16 vCPUs (AMD EPYC, Intel Xeon).", "RPBE single point, with a search for lower electronic states, 12 runs (160 to 264 atoms): 432 to 898 s each on 16 vCPUs (AMD EPYC, Intel Xeon).", "rev-vdW-DF2 single point of a molecule in the DFT code, with a search for lower electronic states, 2 runs (2 to 9 atoms): 14 to 18 s each on 8 vCPUs (AMD EPYC).", "optB88-vdW single point of a molecule in the DFT code, with a search for lower electronic states, 2 runs (2 to 9 atoms): 14 to 16 s each on 8 vCPUs (AMD EPYC).", "RPBE single point of a molecule in the DFT code, with a search for lower electronic states, 2 runs (2 to 9 atoms): 9 to 15 s each on 8 vCPUs (AMD EPYC).", "r²SCAN+rVV10 single point, with a search for lower electronic states, 3 runs (160 to 256 atoms): 812 to 1,363 s each on 32 vCPUs (AMD EPYC)."]}